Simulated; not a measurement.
{"formula": "Ba3YPt2O9", "space_group": "P-3m1", "property": "electric field gradients and quadrupole couplings", "method": {"name": "r²SCAN", "program": "dft", "known_error": "In our tests on 74 crystals, none a known magnet or with a U, 83 quadrupole couplings lay typically 10% from the measured ones, but small ones can be far off, and in four salts with nearly degenerate d orbitals Fe's Mössbauer splittings were mostly 1.6 to 3 times too large."}, "notes": ["The gradients are for atoms at rest. Vzz is the tensor's principal value of largest size. A coupling is the size of eQVzz/h, for the isotope's tabulated quadrupole moment Q (Stone, IAEA, INDC(NDS)-0833, 2021). A site's number counts its element's sites in the structure's order.", "Spin–orbit coupling is left out, which can move the gradients at and beside Pt. In our tests it moved some heavy elements' by next to nothing, and Bi's in Bi₂Se₃ by over half.", "The gradients are those of the magnetic state, whose order, uneven filling of the orbitals or slight distortion can give a site a gradient or an asymmetry that the structure's symmetry forbids. Where it makes a site's atoms differ, the largest is given. An NQR line leaves out the hyperfine field of that order, which would split it.", "The remaining notes are on the crystal's structure and ground state.", "Without a U, r²SCAN can turn an insulating oxide or halide with moments into a metal.", "r²SCAN can give a metal moments that are too large, or that the real one lacks, and can choose the wrong order."], "caution": "Some of these results are doubtful; see the notes after them.", "values": {"sites": {"Ba1": {"Vzz_1e21_V_per_m2": 1.03, "asymmetry": 0.0, "isotope": "137Ba", "quadrupole_coupling_size_MHz": 5.9, "highest_NQR_line_MHz": 2.95}, "Ba2": {"Vzz_1e21_V_per_m2": -0.4, "asymmetry": 0.0, "isotope": "137Ba", "quadrupole_coupling_size_MHz": 2.26, "highest_NQR_line_MHz": 1.13}, "Y": {"Vzz_1e21_V_per_m2": -0.65, "asymmetry": 0.0}, "Pt": {"Vzz_1e21_V_per_m2": null}, "O1": {"Vzz_1e21_V_per_m2": 16.6, "asymmetry": 0.04, "Vzz_axis": "towards a neighbouring Pt", "isotope": "17O", "quadrupole_coupling_size_MHz": 10.3, "highest_NQR_line_MHz": 3.08}, "O2": {"Vzz_1e21_V_per_m2": 13.6, "asymmetry": 0.02, "Vzz_axis": "towards a neighbouring Pt", "isotope": "17O", "quadrupole_coupling_size_MHz": 8.45, "highest_NQR_line_MHz": 2.53}}}, "structure": {"cell": {"a": 5.841, "c": 7.192}, "sites": [["Ba", "1a", 0, 0, 0], ["Ba", "2d", "1/3", "2/3", 0.3204], ["Y", "1b", 0, 0, 0.5], ["Pt", "2d", "1/3", "2/3", 0.8372], ["O", "3e", 0.5, 0, 0], ["O", "6i", 0.1759, 0.8241, 0.6791]], "relaxed_in": "r²SCAN", "starting_structure": "a calculated one from the Alexandria database"}, "ground_state": {"method": "r²SCAN", "program": "dft", "energy_above_hull_meV_per_atom": 49, "magnetic_order": "ferromagnetic"}, "notes_on_the_results": {"notes": ["In 10²¹ V/m², Vzz comes out as −2.84 (asymmetry 0.00) at Pt. That isn't given as a value, since it's what is left of large parts that cancel, on which our codes have disagreed.", "By Löwdin's projections, O1's p orbital along the axis of Vzz holds 1.43 electrons, and the two across it 1.77 each on average; O2's p orbital along the axis of Vzz holds 1.42 electrons, and the two across it 1.75 each on average. These counts move charge from anions to cations, so they compare only between sites with like neighbours, and to about 0.03 electron. In our tests such counts followed large changes of a gradient, but not always those of about 10%.", "At Ba1, Ba2 and Y, a coarser mesh of k-points may change the gradient by up to a quarter, or by 0.04 × 10²¹ V/m² where it is small.", "The remaining notes are on the crystal's structure and ground state.", "The Pt ions lie on a symmetry axis and, by a rough count from the net moment, may have their d level partly filled. Uniform strains that split it led to no clearly lower state, but no run started from a Jahn–Teller distortion that alternates from ion to ion. So r²SCAN could have missed a gap that needs such a distortion, or an order of the orbitals or charges.", "The ground state's Fermi level lies about 0.2 eV below a gap of about 1.1 eV, with 1 hole between them for every 15 atoms.", "The moments vanish in a run with spin–orbit coupling, so the magnetic order that is given may exist only without it."]}, "run_times": {"this_property": ["r²SCAN single point with electric field gradients, 2 runs (15 atoms, spin-polarised): 28 s (525 k-points) and 76 s (972 k-points) on 16 vCPUs (AMD EPYC).", "r²SCAN single point (15 atoms, 486 k-points, spin-polarised): 53 s on 16 vCPUs (AMD EPYC).", "Together these used 42 vCPU-minutes."]}}